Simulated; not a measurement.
{"formula": "SrCoCmO4", "space_group": "I4mm", "property": "orbital make-up of the electronic states", "method": {"name": "r²SCAN+U (U = 2.3 eV on Co), with Löwdin's projections of the states", "program": "our DFT code", "known_error": "In our tests on eleven compounds of Cr to Ni, VASP's U, which acts on other orbitals than our DFT code's, gave the d states 1 to 9 points more of the valence edge, in one made the lowest empty state another band's, and moved the d states' centre up by up to 0.4 eV and the anion's p down by up to 0.6 in the five where those were compared, while another choice of orbitals often changes a share by 10 to 60% of itself."}, "notes": ["Our DFT code projects the states on free atoms' orbitals, made orthogonal by Löwdin's method, and our own script averages over energy, so counts and shares are approximate.", "A shell's centre is the mean energy of the middle 80% of its filled states, over all its element's atoms, and its marks are the means around their 10% and 90% points. Its count includes its share of the bonds, so a formally empty shell has one too.", "What a shell has below the lowest energy that is counted, as in the 2s bands of N, O and F, is left out, so its count can be short.", "Energies are from the valence-band top, and states are counted down to −12 eV. A shell may have gaps between its marks, so its centre is a mean and needn't be a level. Weight in a distant band can pull a mark far out, and the centre too.", "The U lowers the filled states of the shell that it acts on and raises the empty ones, so these figures depend on its size.", "In reality the 5f states of Cm are much changed by spin–orbit coupling and by correlation, which are left out, so their figures are only a rough guide.", "The shares of the highest filled and the lowest empty state are means over any states that are degenerate with them. Those within 0.3 eV can differ, since a flatter band nearby can outweigh that state.", "The rest of the states lies in shells that aren't named, such as most elements' outer s, or in no orbital, as between the atoms. Most metals' empty p shells aren't projected on, so their neighbours' counts and shares take in part of that weight.", "The empty d shell of Sr is projected on for the shares, and not for the counts.", "The d shells of Sr and Cm are wide enough to take in part of the neighbours' states, so their weight in the filled states can be too high.", "The remaining notes are on the crystal's structure and ground state.", "Nearly all the compounds of Cm from which the hull is built are copies of like elements' compounds, so a missing competing phase is likelier than usual.", "In our tests on oxides, the gap in r²SCAN with a U missed measured ones by 0.5 eV on average, and was about as often too wide as too narrow.", "With spin–orbit coupling a gap in r²SCAN+U is usually too narrow, so it needn't be nearer the real one than the gap without.", "r²SCAN+U can choose the wrong magnetic order, or give one to a crystal that really has none."], "caution": "The crystal's structure or ground state is in some doubt; see the notes after the results.", "values": {"filled_shells": {"Co 3d": {"electrons_per_atom": 7.1, "centre_eV": -2.73, "lower_mark_eV": -5.0, "upper_mark_eV": -0.6}, "Cm 6d": {"electrons_per_atom": 1.2, "centre_eV": -2.76, "lower_mark_eV": -5.0, "upper_mark_eV": -0.8}, "Cm 5f": {"electrons_per_atom": 7.1, "centre_eV": -1.02, "lower_mark_eV": -2.1, "upper_mark_eV": -0.3}, "O 2p": {"electrons_per_atom": 5.0, "centre_eV": -2.51, "lower_mark_eV": -5.0, "upper_mark_eV": -0.6}}, "shares_within_0.3_eV_of_the_valence_band_top_percent": {"O 2p": 46, "Cm 5f": 38, "Co 3d": 12, "Cm 6d": 2, "Sr 4d": 1, "the rest": 1}, "shares_within_0.3_eV_of_the_conduction_band_bottom_percent": {"Co 3d": 85, "O 2p": 9, "Sr 4d": 1, "the rest": 5}, "shares_of_the_highest_filled_state_percent": {"O 2p": 55, "Cm 5f": 36, "Co 3d": 7, "Cm 6d": 1, "the rest": 1}, "shares_of_the_lowest_empty_state_percent": {"Co 3d": 89, "O 2p": 5, "Sr 4d": 1, "the rest": 5}}, "structure": {"cell": {"a": 3.769, "c": 12.173}, "sites": [["Sr", "2a", 0, 0, 0], ["Co", "2a", 0, 0, 0.3614], ["Cm", "2a", 0, 0, 0.7194], ["O", "2a", 0, 0, 0.1983], ["O", "2a", 0, 0, 0.5262], ["O", "4b", 0, 0.5, 0.3493]], "relaxed_in": "r²SCAN+U (U = 2.3 eV on Co)", "starting_structure": "a guess, made by putting other elements into another crystal's structure, with its cell estimated from like compounds, by learned potentials and a fit to DFT's volumes"}, "ground_state": {"method": "r²SCAN+U", "program": "our DFT code", "energy_above_hull_meV_per_atom": 0, "magnetic_order": "antiferromagnetic"}, "notes_on_the_results": {"notes": ["The remaining notes are on the crystal's structure and ground state.", "One compound that might be among its lowest competing phases, Co₃Cm₄O₁₀ (structure by analogy, space group P2_1/c, with 68 atoms in its primitive cell), went uncalculated, so the energy above the hull may be too low."]}, "run_times": {"this_property": ["Our DFT code, r²SCAN+U single point with density of states, 2 runs (14 atoms, 100 k-points, 1,188-point k-mesh for the density of states, spin-polarised): 2.3 to 2.5 min each on 16 vCPUs (Intel Xeon).", "Of these, the runs added for the analysis of the shells (methods run: r²SCAN+U) used 36 vCPU-minutes.", "Of these, the runs added for the analysis of the band edges (methods run: r²SCAN+U) used 40 vCPU-minutes.", "A calculation may also rest on runs that weren't added for it."]}}